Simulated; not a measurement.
{"formula": "V4Cr2Si3C3", "space_group": "C2/c", "property": "altermagnetism and spin splitting", "method": {"name": "r²SCAN", "program": "dft", "known_error": "Its classing of a given order agreed with a second analysis for all 137 antiferromagnets in our tests, so it is as sure as the calculated order and structure."}, "notes": ["In the calculated order, spins are opposed in all of the Cr–Cr pairs at 2.71 Å and in none at 3.79 Å. The real crystal's pattern can be another.", "The remaining notes are on the crystal's structure and ground state.", "r²SCAN puts the magnetic metals Cr, Fe and Co too low in energy beside many of their compounds, so one that has been made can seem unstable, most of all where that element is among its competing phases.", "r²SCAN can give a metal moments that are too large, or that the real one lacks, and can choose the wrong order."], "structure": {"cell": {"a": 8.793, "b": 5.076, "c": 12.154, "beta": 103.96}, "sites": [["V", "8f", 0.1152, 0.0826, 0.0955], ["V", "8f", 0.2177, 0.0839, 0.4043], ["Cr", "8f", 0.054, 0.4162, 0.9106], ["Si", "4e", 0, 0.8952, 0.25], ["Si", "8f", 0.1559, 0.4275, 0.25], ["C", "4c", 0.25, 0.25, 0], ["C", "8f", 0.0841, 0.2475, 0.5]], "relaxed_in": "r²SCAN", "starting_structure": "a calculated one from the Open Quantum Materials Database"}, "values": {"is_altermagnet": false, "largest_spin_moment_within_a_sphere_μB": 1.14, "best_other_order_less_best_altermagnet_meV_per_magnetic_atom": -96}, "ground_state": {"method": "r²SCAN", "program": "dft", "energy_above_hull_meV_per_atom": 80, "magnetic_order": "antiferromagnetic"}, "notes_on_the_results": {"notes": ["It isn't an altermagnet, since an inversion takes one spin's atoms to the other's, which makes the two spins' bands the same at every k-point. Of the orders that were searched, the best altermagnet lies 96 meV per Cr higher. That compares the best order of each sort on the structure and k-points of the search's rougher runs, and so leaves out what each gains by relaxing."]}}